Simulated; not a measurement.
{"formula": "CaFeNiAs2", "space_group": "I-4m2", "property": "Bader charges", "method": {"name": "r²SCAN, with Bader's analysis of the density", "program": "our DFT code", "known_error": "In our tests on over 100 crystals, our DFT code's and VASP's mean charges of an element differed by 0.01 e in the median, and by about 0.3 e at most, in perchlorates, where our DFT code's match a calculation with all the electrons."}, "notes": ["A Bader charge is not an oxidation state: in a salt it's usually smaller, and in an alloy it also counts how the atoms share the space.", "Our own script averages the atoms' charges, and gives any maximum of the density on a bond between two like atoms of a non-metal or metalloid to those atoms.", "Electrons between the atoms, as in an electride, count as an atom's unless the density has a maximum there.", "The remaining notes are on the crystal's structure and ground state.", "r²SCAN puts the magnetic metals Cr, Fe and Co too low in energy beside many of their compounds, so one that has been made can seem unstable, most of all where that element is among its competing phases.", "r²SCAN can give a metal moments that are too large, or that the real one lacks, and can choose the wrong order."], "structure": {"cell": {"a": 3.988, "c": 10.929}, "sites": [["Ca", "2a", 0, 0, 0], ["Fe", "2c", 0, 0.5, 0.25], ["Ni", "2d", 0, 0.5, 0.75], ["As", "4e", 0, 0, 0.3647]], "relaxed_in": "r²SCAN", "starting_structure": "a calculated one from the Open Quantum Materials Database"}, "values": {"mean_charges_e": {"Ca": 1.44, "Fe": 0.44, "Ni": -0.07, "As": -0.91}, "mean_basin_volumes_Å3": {"Ca": 13.9, "Fe": 12.6, "Ni": 13.6, "As": 23.4}}, "ground_state": {"method": "r²SCAN", "program": "our DFT code", "energy_above_hull_meV_per_atom": 12, "magnetic_order": "antiferromagnetic"}, "run_times": {"this_property": ["Our DFT code, r²SCAN single point with Bader charges (10 atoms, 560 k-points, spin-polarised): 74 s on 16 vCPUs (AMD EPYC)."]}}